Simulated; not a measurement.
{"material": "amorphous SiO₂/largely crystalline HfO₂ with an oxide layer of Sc, at 10.9×10¹⁴ cations/cm²", "family": "thinner and thicker dipole layers between amorphous silica and largely crystalline hafnia", "design": {"dopant": "Sc", "codopant": null, "share": 50, "cations": 12}, "added_cations_1e14_per_cm2": {"Sc": 10.88}, "method": "Learned potentials made this structure. NEP89 quenched the two films, and PET-MAD relaxed them, and then, with every mass set to 25 u, melted the middle of the stack at 5000 K, held it at 3200 K for 4.5 ps, cooled it to 1400 K in 9 ps and then to 100 K, and relaxed it. r²SCAN at 500 eV (PAW, Γ point, dipole correction) then relaxed it for up to 12 steps, towards 0.12 eV/Å. Atoms tagged 0 stayed where the potentials put them, and those tagged 2 moved as one body. The undoped stacks' and crystalline oxides' values were calculated beforehand in the DFT code, with the same PAW files. A threshold shift is the vacuum step of a blank, which is the same stack with a layer of HfO₂, less this stack's. The blank's layer has as many cations as this one. What HSE06 adds to the blank is taken from a blank with eight. No cell was tested for whether bonds still join the silica to the hafnia.", "check_against_measurements": "At this dose the method failed its check. With La, Al and Y, mean shifts from the blank were 0.37 V off, where predicting no shift gives 0.29, though the three came out in the measured order. From the stack with no layer, which wasn't the check's zero, they were 0.20 V off. The measured values were interpolated or scaled from other doses, and the other elements and quantities are unchecked at this one. Measured with Sc alone, in other stacks: −0.05 V for a whole film of its oxide, with fixed charge taken out (Adachi et al., ECS Transactions 11(4), 157, 2007).", "limits": "There is no silicon channel, gate metal or fixed charge, and the layer was put at the interface by hand. The potentials have no explicit long-range electrostatics. PET-MAD's energies favour large dipoles more than r²SCAN's do, so it probably exaggerates differences between layers. The slab's free faces can set its gap. The melt's height is fixed by an assumed volume for each oxide, which the added thickness mostly repeats.", "note": "This is one small glass. Its step scatters from glass to glass by 0.6 to 1.2 V, depending on the layer, so only the mean of many is a prediction. A state's shares are as the DFT code divides it among the atoms, and another division would give other shares.", "zero_of_the_shifts": "The blank only adds HfO₂ to HfO₂, which should shift nothing, yet its vacuum step lies 0.41 ± 0.05 V from that of the stack with no layer, for an unknown cause. So the zero of these shifts is unsure by about that much, and those from the blank were mostly more negative than the measured ones. This layer's mean shift is negative from the blank and positive from the stack with no layer, so the calculation doesn't show which way it moves a threshold.", "threshold_shift_of_all_cells_V": {"mean": -0.152, "standard_error": 0.078, "cells": 127, "mean_from_the_stack_with_no_layer": 0.263}, "r2SCAN": {"vacuum_step_hafnia_less_silica_eV": -2.288, "slab_gap_eV": 4.06, "highest_filled_state_shares": {"O": 0.95, "Si": 0.04, "Hf": 0.0, "Sc": 0.01}, "lowest_empty_state_shares": {"O": 0.38, "Si": 0.0, "Hf": 0.56, "Sc": 0.06}, "threshold_shift_V": 0.341, "largest_force_left_eV_per_angstrom": 0.089, "dopants": {"Sc": {"effective_coordination_number": 4.94, "oxygen_bond_angstrom": 2.081, "share_of_its_oxygens_on_Si": 0.53, "share_of_its_oxygens_on_Hf": 0.47}}, "Si_O_Si_bridges": 38, "oxygens_on_one_Si": 20, "O_O_bonds": 0}, "structure_from_the_learned_potentials": {"cell_angstrom": [10.5, 10.5, 30.0], "elements": "O O O O O Si O Si O O O O Si O Si O Si O Si O O O O Si O Si Si Si O Si O O O Si O Si Si O Si Si O O Si O O Si O Si O O O O O O O Si Si O O O O Si O O O O O O Si O O Si O O O O Hf O Hf Hf Hf Hf O O O O O O O Hf O O O O O O Hf O Hf Hf O O O O O O Hf O O O O Hf O Hf O O O Hf O Hf O O O O Hf O O O O O Hf Hf Hf O O Hf Hf O O Hf O Hf Hf Hf O Sc O O Sc O O Sc O Sc O Sc O O Sc O O Sc Sc O O Sc Sc O O O O Sc Sc O", "tags": "111010001010100110011111111010010001111111010010001100111010000001000010112111222221212221211121221211112122112121212222221122122212111112112112111111111111111111111111111111", "positions_angstrom": [[3.483, 2.08, 9.916], [2.452, 7.719, 10.014], [6.494, 4.955, 15.986], [7.817, 4.798, 8.096], [10.167, 3.268, 12.565], [1.522, 1.25, 6.345], [5.402, 3.393, 7.839], [4.64, 0.647, 6.476], [4.687, 2.588, 12.195], [2.52, 8.545, 5.525], [4.222, 4.475, 9.942], [1.077, 5.396, 6.826], [4.288, 0.731, 9.504], [9.558, 6.74, 8.057], [8.636, 4.002, 6.94], [9.525, 0.784, 9.235], [1.511, 8.277, 11.229], [3.071, 0.876, 6.231], [10.462, 2.067, 8.698], [2.23, 8.992, 12.45], [9.885, 0.647, 11.821], [7.592, 6.937, 9.762], [2.445, 3.253, 20.261], [10.424, 4.736, 14.971], [6.961, 0.973, 12.773], [9.932, 7.16, 12.914], [5.473, 1.022, 12.2], [1.106, 8.886, 6.242], [5.433, 6.732, 14.139], [4.436, 5.568, 5.844], [0.708, 10.421, 5.782], [0.6, 2.817, 9.948], [4.964, 9.688, 5.843], [10.241, 6.297, 6.638], [1.336, 2.779, 5.74], [1.052, 6.024, 17.486], [5.244, 5.782, 15.38], [2.218, 4.967, 17.524], [3.742, 3.278, 10.961], [9.751, 10.254, 10.455], [4.09, 4.598, 15.164], [9.526, 5.109, 10.112], [2.011, 4.146, 6.372], [8.505, 9.276, 10.882], [1.316, 8.785, 7.869], [4.153, 4.334, 8.324], [1.538, 1.563, 13.356], [5.995, 3.208, 6.315], [0.04, 7.7, 5.86], [4.352, 5.691, 7.465], [0.647, 6.996, 11.787], [8.556, 6.836, 12.137], [7.597, 3.036, 6.209], [9.241, 5.176, 5.97], [3.122, 10.13, 9.504], [10.472, 1.746, 12.892], [7.7, 7.801, 11.137], [9.753, 3.099, 7.681], [6.484, 8.391, 12.016], [5.626, 4.54, 5.45], [3.855, 8.33, 7.764], [4.02, 8.399, 6.134], [4.667, 7.1, 5.398], [5.421, 1.825, 5.711], [1.115, 1.322, 7.89], [5.434, 0.579, 10.628], [2.792, 3.655, 7.725], [5.012, 0.698, 8.06], [2.661, 8.774, 8.786], [3.067, 4.83, 5.33], [2.565, 3.91, 11.88], [8.626, 5.834, 9.026], [10.302, 5.91, 13.886], [5.738, 5.648, 21.006], [2.218, 2.002, 24.669], [2.083, 8.407, 20.481], [3.711, 9.504, 20.433], [7.123, 9.361, 14.815], [7.468, 8.399, 24.242], [2.216, 5.813, 23.146], [0.468, 8.4, 24.244], [0.468, 3.149, 24.244], [7.468, 6.926, 22.854], [7.594, 5.298, 18.86], [0.467, 9.651, 22.66], [0.075, 2.78, 19.609], [0.468, 1.678, 22.854], [5.719, 7.254, 24.668], [0.468, 4.401, 22.661], [3.602, 8.347, 17.026], [9.216, 9.693, 24.615], [2.578, 9.947, 17.729], [5.221, 2.289, 17.594], [5.357, 9.765, 17.097], [9.217, 2.002, 24.668], [7.035, 7.826, 19.869], [3.968, 8.399, 24.245], [7.467, 1.677, 22.854], [1.961, 1.586, 19.279], [5.717, 5.813, 23.146], [0.219, 5.861, 18.927], [9.186, 5.331, 20.939], [0.398, 0.279, 18.9], [4.802, 6.701, 16.716], [2.217, 7.253, 24.67], [9.263, 8.162, 20.993], [5.717, 0.564, 23.143], [9.218, 7.252, 24.669], [3.968, 0.772, 19.314], [2.092, 0.383, 20.986], [3.966, 4.399, 22.663], [9.165, 1.517, 18.719], [7.467, 9.65, 22.658], [8.886, 7.004, 19.352], [3.966, 9.649, 22.661], [4.628, 4.954, 18.715], [2.215, 9.694, 24.618], [2.217, 0.564, 23.144], [0.468, 6.927, 22.855], [9.218, 0.564, 23.143], [5.717, 2.003, 24.669], [5.717, 4.445, 24.62], [9.232, 0.302, 20.92], [5.773, 0.044, 20.957], [7.467, 3.149, 24.244], [3.968, 1.677, 22.855], [9.556, 1.156, 14.134], [3.967, 6.926, 22.858], [7.465, 4.4, 22.661], [2.214, 4.444, 24.621], [7.284, 4.266, 20.596], [9.218, 5.814, 23.145], [7.599, 9.557, 20.631], [10.363, 2.019, 16.962], [7.992, 2.74, 17.454], [0.635, 4.511, 20.489], [3.98, 4.559, 20.552], [9.217, 4.442, 24.617], [2.256, 5.623, 21.035], [5.892, 1.563, 19.352], [5.718, 9.695, 24.617], [0.366, 9.36, 20.499], [7.29, 9.299, 16.826], [3.968, 3.149, 24.245], [9.076, 3.858, 15.192], [2.64, 10.223, 13.896], [1.294, 3.856, 14.86], [1.619, 7.516, 17.079], [3.839, 3.919, 17.157], [7.408, 0.132, 18.851], [1.279, 10.368, 15.491], [3.081, 3.303, 13.825], [9.779, 8.62, 13.543], [1.354, 1.841, 15.696], [4.543, 0.012, 13.07], [4.035, 0.84, 16.879], [3.425, 1.759, 15.106], [0.546, 9.318, 10.403], [5.482, 8.661, 13.735], [7.792, 2.461, 19.98], [4.394, 8.126, 19.044], [8.123, 4.665, 16.896], [8.77, 1.881, 15.798], [8.909, 10.485, 16.82], [5.461, 3.084, 20.593], [5.812, 6.658, 18.651], [0.577, 9.539, 17.167], [10.061, 8.462, 18.652], [3.757, 8.974, 15.132], [10.332, 5.557, 16.45], [7.687, 7.457, 17.458], [0.456, 4.329, 11.123], [8.384, 10.083, 13.215], [2.549, 2.241, 17.454]]}, "structure_after_r2SCAN": {"cell_angstrom": [10.5, 10.5, 30.0], "elements": "O O O O O Si O Si O O O O Si O Si O Si O Si O O O O Si O Si Si Si O Si O O O Si O Si Si O Si Si O O Si O O Si O Si O O O O O O O Si Si O O O O Si O O O O O O Si O O Si O O O O Hf O Hf Hf Hf Hf O O O O O O O Hf O O O O O O Hf O Hf Hf O O O O O O Hf O O O O Hf O Hf O O O Hf O Hf O O O O Hf O O O O O Hf Hf Hf O O Hf Hf O O Hf O Hf Hf Hf O Sc O O Sc O O Sc O Sc O Sc O O Sc O O Sc Sc O O Sc Sc O O O O Sc Sc O", "tags": "111010001010100110011111111010010001111111010010001100111010000001000010112111222221212221211121221211112122112121212222221122122212111112112112111111111111111111111111111111", "positions_angstrom": [[3.448, 2.086, 9.898], [2.399, 7.728, 10.01], [6.269, 5.022, 15.779], [7.817, 4.798, 8.096], [10.0, 3.263, 12.511], [1.522, 1.25, 6.345], [5.402, 3.393, 7.839], [4.64, 0.647, 6.476], [4.585, 2.608, 12.197], [2.52, 8.545, 5.525], [4.206, 4.483, 9.942], [1.077, 5.396, 6.826], [4.277, 0.747, 9.496], [9.558, 6.74, 8.057], [8.636, 4.002, 6.94], [9.486, 0.794, 9.187], [1.438, 8.29, 11.207], [3.071, 0.876, 6.231], [10.462, 2.067, 8.698], [2.191, 8.947, 12.44], [9.672, 0.643, 11.777], [7.536, 6.923, 9.703], [2.097, 3.24, 20.119], [10.176, 4.684, 14.844], [6.842, 1.027, 12.858], [9.8, 7.165, 12.856], [5.378, 1.067, 12.212], [1.106, 8.886, 6.242], [5.058, 6.721, 13.987], [4.436, 5.568, 5.844], [0.708, 10.421, 5.782], [0.573, 2.794, 9.969], [4.964, 9.688, 5.843], [10.241, 6.297, 6.638], [1.336, 2.779, 5.74], [0.748, 5.983, 17.374], [4.95, 5.772, 15.242], [1.909, 4.926, 17.49], [3.681, 3.293, 10.936], [9.661, 10.256, 10.403], [3.826, 4.555, 15.082], [9.5, 5.128, 10.13], [2.011, 4.146, 6.372], [8.417, 9.261, 10.791], [1.316, 8.785, 7.869], [4.153, 4.334, 8.324], [1.379, 1.543, 13.219], [5.995, 3.208, 6.315], [0.04, 7.7, 5.86], [4.352, 5.691, 7.465], [0.525, 7.041, 11.748], [8.418, 6.86, 12.091], [7.597, 3.036, 6.209], [9.241, 5.176, 5.97], [3.13, 10.124, 9.514], [10.305, 1.737, 12.808], [7.592, 7.809, 11.058], [9.753, 3.099, 7.681], [6.384, 8.433, 11.934], [5.626, 4.54, 5.45], [3.855, 8.33, 7.764], [4.02, 8.399, 6.134], [4.667, 7.1, 5.398], [5.421, 1.825, 5.711], [1.115, 1.322, 7.89], [5.417, 0.632, 10.638], [2.792, 3.655, 7.725], [5.012, 0.698, 8.06], [2.661, 8.774, 8.786], [3.067, 4.83, 5.33], [2.471, 3.917, 11.82], [8.626, 5.834, 9.026], [10.154, 5.873, 13.773], [5.384, 5.628, 20.849], [1.858, 1.962, 24.51], [1.726, 8.382, 20.357], [3.344, 9.478, 20.222], [6.86, 9.302, 14.704], [7.108, 8.359, 24.083], [1.856, 5.773, 22.988], [0.108, 8.36, 24.086], [0.108, 3.109, 24.085], [7.108, 6.886, 22.695], [7.275, 5.272, 18.703], [0.107, 9.611, 22.501], [-0.269, 2.769, 19.457], [0.108, 1.638, 22.695], [5.359, 7.214, 24.509], [0.108, 4.361, 22.503], [3.29, 8.293, 16.925], [8.856, 9.653, 24.456], [2.276, 9.841, 17.758], [4.874, 2.248, 17.456], [5.06, 9.744, 17.058], [8.857, 1.962, 24.509], [6.699, 7.795, 19.742], [3.608, 8.359, 24.086], [7.107, 1.636, 22.695], [1.595, 1.576, 19.154], [5.357, 5.773, 22.987], [-0.128, 5.844, 18.788], [8.834, 5.31, 20.795], [0.036, 0.27, 18.734], [4.499, 6.669, 16.584], [1.857, 7.212, 24.511], [8.922, 8.144, 20.85], [5.356, 0.524, 22.985], [8.857, 7.212, 24.511], [3.616, 0.805, 19.202], [1.714, 0.354, 20.831], [3.605, 4.359, 22.504], [8.826, 1.527, 18.531], [7.107, 9.61, 22.499], [8.561, 6.987, 19.219], [3.606, 9.609, 22.502], [4.34, 4.891, 18.56], [1.855, 9.654, 24.459], [1.857, 0.524, 22.986], [0.108, 6.887, 22.696], [8.858, 0.524, 22.984], [5.357, 1.963, 24.51], [5.357, 4.405, 24.461], [8.882, 0.279, 20.79], [5.424, 0.008, 20.796], [7.107, 3.108, 24.086], [3.608, 1.637, 22.696], [9.479, 1.146, 14.105], [3.607, 6.885, 22.699], [7.105, 4.36, 22.502], [1.854, 4.404, 24.462], [6.928, 4.245, 20.431], [8.858, 5.773, 22.986], [7.254, 9.533, 20.474], [10.011, 2.04, 16.815], [7.648, 2.736, 17.262], [0.289, 4.489, 20.339], [3.629, 4.542, 20.388], [8.857, 4.402, 24.459], [1.903, 5.601, 20.881], [5.551, 1.537, 19.212], [5.358, 9.654, 24.458], [0.02, 9.349, 20.348], [6.982, 9.292, 16.718], [3.608, 3.108, 24.087], [8.802, 3.84, 15.024], [2.477, 10.263, 13.844], [1.05, 3.81, 14.782], [1.317, 7.462, 16.936], [3.51, 3.844, 17.034], [7.1, 0.11, 18.696], [1.112, 10.343, 15.453], [2.861, 3.254, 13.755], [9.629, 8.605, 13.537], [1.005, 1.818, 15.583], [4.41, 0.046, 13.02], [3.68, 0.761, 16.782], [3.165, 1.721, 15.02], [0.492, 9.372, 10.421], [5.236, 8.642, 13.59], [7.44, 2.454, 19.8], [4.07, 8.055, 18.923], [7.854, 4.663, 16.733], [8.413, 1.875, 15.609], [8.595, 10.491, 16.648], [5.114, 3.064, 20.442], [5.505, 6.613, 18.515], [0.274, 9.502, 17.052], [9.746, 8.43, 18.511], [3.547, 9.031, 15.095], [10.056, 5.503, 16.32], [7.376, 7.455, 17.341], [0.4, 4.316, 11.13], [8.212, 10.022, 13.157], [2.192, 2.178, 17.322]]}, "run_times": ["melt and quench of 2 cells with the learned potential PET-MAD, 64 runs (174 atoms): 2,165 to 7,647 s each on 4 vCPUs (AMD EPYC, Intel Xeon).", "r²SCAN relaxation, 128 runs (174 atoms): 92 to 1,336 s each on 16 vCPUs (AMD EPYC, Intel Xeon).", "HSE06 single point, 4 runs (174 atoms): 486 to 856 s each on 16 vCPUs (AMD EPYC, Intel Xeon)."]}